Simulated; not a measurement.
{"formula": "WSe2", "space_group": "P6_3/mmc", "property": "a dopant's or impurity's charge states, levels and formation energy", "of": {"defect": "Ir on W's site"}, "series": ["Guests on W's site in WSe2 (P6_3/mmc)", "Ir on W's site in different crystals"], "results": {"r²SCAN+rVV10": {"method": {"name": "r²SCAN+rVV10 supercell at one k-point, searched from several starting structures in PBEsol, corrected for its size, and set against HSE06's band edges, with the energies of the states that are stable or nearly so from a larger supercell of 114 atoms at four k-points", "program": "VASP 6.6.1 for the supercells and the alignment of the band edges, and our DFT code for the host's permittivities, gap in HSE06 and competing phases, with our own scripts for the search, the relaxations and the size correction", "known_error": "As it's run here, against 33 measured levels of 4d and 5d metals on a site (21 in Si or Ge), this method was 0.18 eV off on average, or 14% of the gap (35% at worst), and mostly too high, where guessing mid-gap is 26% off. Any that it didn't find in the gap (5) count as at its edge. That passed our mark. The tests of the method as it's run here weren't blind: the calculation, and our rules for which values count, were refined after results on those cases had been seen, though nothing was fitted to them. Formation energies were checked only for 8 interstitial 3d metals in Si, and were 0.43 eV (16%) from measured ones on average, and mostly too low.", "formation_energies": "They are VASP's, all raised by 0.05 eV, which is our DFT code's difference from it on single points at a charge of 0, each with its own elements. That is because VASP's PAW files here are lighter."}, "values": {"host_band_gap_in_HSE06_eV": 1.5, "stable_charges": [1, 0, -1], "further_charges_may_be_stable": true, "transition_levels": [{"charges": "+1/0", "above_valence_band_eV": 0.71, "below_conduction_band_eV": 0.79}, {"charges": "0/-1", "above_valence_band_eV": 0.89, "below_conduction_band_eV": 0.61}], "formation_energy_with_fermi_level_at_valence_band_top_eV": {"+1": 1.97, "0": 2.68, "-1": 3.57}, "formation_energy_with_fermi_level_in_mid_gap_eV": 2.68, "growth_for_these_energies": {"favours_the_defect": "most", "chemical_potentials_from_elements_at_0_K_eV": {"Ir": -0.22, "W": -0.81}, "in_equilibrium_with": ["solid IrSe₂ from the Materials Project"]}, "unpaired_electrons": {"+1": 0, "0": 1, "-1": 0}, "capture_of_a_carrier": {"check_of_the_relaxation_energy": {"method": "r²SCAN+rVV10 in VASP, on its own structures, corrected for each cell's size", "in_the_first_supercell_at_one_k_point_eV": 0.09, "in_114_atoms_with_four_k_points_eV": 0.06}, "charge_before": 1, "captures": "electron", "zero_phonon_line_eV": 0.79, "relaxation_energy_eV": 0.09, "mean_phonon_energy_meV": 18, "huang_rhys_factor": 5.1, "classical_barrier_to_nonradiative_capture_eV": 1.37, "emission_peak_if_radiative_eV": 0.7, "emission_width_at_300_K_eV": 0.16}}, "bader_charges": {"method": "Bader's partition of r²SCAN+rVV10's density in our DFT code, on VASP's structures and spins, in units of e. They are usually much smaller than formal charges.", "by_the_cell's_charge": {"+2": {"guest": 0.06, "atom_that_it_replaces": 1.17, "nearest_neighbours": [{"element": "Se", "count": 6, "mean_charge": -0.33, "in_the_perfect_crystal": -0.59}]}, "+1": {"guest": 0.04, "atom_that_it_replaces": 1.17, "nearest_neighbours": [{"element": "Se", "count": 6, "mean_charge": -0.36, "in_the_perfect_crystal": -0.59}]}, "0": {"guest": 0.07, "atom_that_it_replaces": 1.17, "nearest_neighbours": [{"element": "Se", "count": 6, "mean_charge": -0.4, "in_the_perfect_crystal": -0.59}]}, "−1": {"guest": -0.03, "atom_that_it_replaces": 1.17, "nearest_neighbours": [{"element": "W", "count": 2, "mean_charge": 1.22, "in_the_perfect_crystal": 1.17}, {"element": "Se", "count": 5, "mean_charge": -0.45, "in_the_perfect_crystal": -0.59}]}, "−2": {"guest": -0.02, "atom_that_it_replaces": 1.17, "nearest_neighbours": [{"element": "W", "count": 2, "mean_charge": 1.21, "in_the_perfect_crystal": 1.17}, {"element": "Se", "count": 5, "mean_charge": -0.5, "in_the_perfect_crystal": -0.59}]}}}, "second_code": {"method": "Our DFT code repeated the stable states in r²SCAN+rVV10 as single points on VASP's structures and spins, with its own PAW files and its own energies of the elements. It then searched each for a lower electronic state, with the spin free and the atoms held. The structures, the band edges, any change in a larger supercell and any hydrogen-like estimate are taken from the first calculation, so those aren't checked.", "levels_above_valence_band": {"(+1/0)": {"VASP_eV": 0.71, "dft_eV": 0.71, "difference_as_percent_of_the_gap": 0.1}, "(0/−1)": {"VASP_eV": 0.89, "dft_eV": 0.88, "difference_as_percent_of_the_gap": -0.7}}, "formation_energy_from_the_elements_in_mid_gap": {"VASP_eV": 3.23, "dft_eV": 3.28, "difference_as_percent": 1.5}, "search_by_charge": {"+2": "It found no state more than 0.05 eV lower.", "+1": "It found no state more than 0.05 eV lower.", "0": "It found no state more than 0.05 eV lower.", "−1": "It found no state more than 0.05 eV lower.", "−2": "It found no state more than 0.05 eV lower."}}, "g0w0": {"method": "Our DFT code ran G₀W₀ from r²SCAN, without spin–orbit coupling, on the host's own cell, with a k-mesh of 5×5×2, and on the defect's closed shells, with the supercell's 54 sites and one k-point. A closed shell's quasiparticle gives the level with the atoms held, and our own code corrects that for the cell's size, taking its charge as a point. It also adds the change that treating the layers as dielectric slabs makes to r²SCAN+rVV10's level in that cell. VASP's energy of the relaxation that follows is added where an electron leaves, and subtracted where one arrives. A level that takes several electrons at once is the mean of its steps. These levels weren't converged in the cell's size or checked against measurements, and a d or f level can depend strongly on the functional from which G₀W₀ starts.", "host's_gap_eV": 1.48, "levels": {"(+1/0)": {"r²SCAN+rVV10's_level_as_percent_of_HSE06's_gap": 47, "G₀W₀'s_level_above_its_valence_band_eV": 0.64, "as_percent_of_its_gap": 44, "steps": [{"from_charge": 1, "to_charge": 0, "G₀W₀'s_level_with_the_atoms_held_eV": 0.81, "r²SCAN+rVV10's_relaxation_energy_eV": 0.09, "change_in_a_larger_supercell_eV": -0.08}]}, "(0/−1)": {"r²SCAN+rVV10's_level_as_percent_of_HSE06's_gap": 59, "G₀W₀'s_level_above_its_valence_band_eV": 0.91, "as_percent_of_its_gap": 61, "steps": [{"from_charge": -1, "to_charge": 0, "G₀W₀'s_level_with_the_atoms_held_eV": 0.7, "r²SCAN+rVV10's_relaxation_energy_eV": 0.23, "change_in_a_larger_supercell_eV": -0.02}]}}}}, "HSE06": {"method": {"name": "HSE06 supercell at one k-point, with the atoms relaxed from where r²SCAN+rVV10 left them after a search in PBEsol, and corrected for its size, with r²SCAN+rVV10's changes of energy in a larger supercell of 114 atoms at four k-points", "program": "Our DFT code, after the semilocal runs in VASP 6.6.1, with our own scripts for the search, the relaxations and the size correction", "known_error": "As it's run here, against 33 measured levels of 4d and 5d metals on a site (21 in Si or Ge), this method was 0.12 eV off on average, or 10% of the gap (32% at worst), and mostly too high, where guessing mid-gap is 26% off. Any that it didn't find in the gap (6) count as at its edge. That passed our mark. The tests of the method as it's run here weren't blind: the calculation, and our rules for which values count, were refined after results on those cases had been seen, though nothing was fitted to them."}, "values": {"host_band_gap_eV": 1.51, "stable_charges": [1, 0, -1], "further_charges_may_be_stable": true, "transition_levels": [{"charges": "+1/0", "above_valence_band_eV": 0.68, "below_conduction_band_eV": 0.84}, {"charges": "0/-1", "above_valence_band_eV": 0.86, "below_conduction_band_eV": 0.66}], "capture_of_a_carrier": {"check_of_the_relaxation_energy": {"method": "r²SCAN+rVV10 in VASP, on its own structures, corrected for each cell's size", "in_the_first_supercell_at_one_k_point_eV": 0.09, "in_114_atoms_with_four_k_points_eV": 0.06}, "charge_before": 1, "captures": "electron", "zero_phonon_line_eV": 0.84, "relaxation_energy_eV": 0.09, "mean_phonon_energy_meV": 19, "huang_rhys_factor": 4.8, "classical_barrier_to_nonradiative_capture_eV": 1.52, "emission_peak_if_radiative_eV": 0.75, "emission_width_at_300_K_eV": 0.17}}}, "DD-RSH-CAM": {"method": {"name": "DD-RSH-CAM supercell at one k-point, with the atoms relaxed from where r²SCAN+rVV10 left them after a search in PBEsol, and corrected for its size, with r²SCAN+rVV10's changes of energy in a larger supercell of 114 atoms at four k-points", "program": "Our DFT code, after the semilocal runs in VASP 6.6.1, with our own scripts for the search, the relaxations and the size correction", "known_error": "As it's run here, against 31 measured levels of 4d and 5d metals on a site (21 in Si or Ge), this method was 0.17 eV off on average, or 13% of the gap (32% at worst), and mostly too high, where guessing mid-gap is 25% off. Any that it didn't find in the gap (6) count as at its edge. That passed our mark. It gave no value for 2 more. The tests of the method as it's run here weren't blind: the calculation, and our rules for which values count, were refined after results on those cases had been seen, though nothing was fitted to them."}, "values": {"host_band_gap_eV": 1.51, "stable_charges": [1, 0, -1], "further_charges_may_be_stable": true, "transition_levels": [{"charges": "+1/0", "above_valence_band_eV": 0.67, "below_conduction_band_eV": 0.84}, {"charges": "0/-1", "above_valence_band_eV": 0.87, "below_conduction_band_eV": 0.64}], "capture_of_a_carrier": {"check_of_the_relaxation_energy": {"method": "r²SCAN+rVV10 in VASP, on its own structures, corrected for each cell's size", "in_the_first_supercell_at_one_k_point_eV": 0.09, "in_114_atoms_with_four_k_points_eV": 0.06}, "charge_before": 1, "captures": "electron", "zero_phonon_line_eV": 0.84, "relaxation_energy_eV": 0.08, "mean_phonon_energy_meV": 19, "huang_rhys_factor": 4.4, "classical_barrier_to_nonradiative_capture_eV": 1.68, "emission_peak_if_radiative_eV": 0.75, "emission_width_at_300_K_eV": 0.16}}}}, "agreement": "The functionals r²SCAN+rVV10, HSE06 and DD-RSH-CAM agree that this defect can turn positive (a donor level) or negative (an acceptor level), and that it is stable at a charge of +1, 0 and −1. A level counts here however deep it is, and needn't dope the crystal. Further charges may be stable in each. Of the levels that can be compared, (+1/0) differs most: r²SCAN+rVV10, HSE06 and DD-RSH-CAM put it 47%, 45% and 44% of the way up their gaps, and differ by 3% of the gap. These results aren't independent: the hybrids start from r²SCAN+rVV10's structures and spins, or from each other's, and try no other charge, and r²SCAN+rVV10 takes HSE06's band edges.", "formation_energy_from_the_elements_in_mid_gap": {"about": "The guest comes from its element at 0 K, and any atom that it replaces returns to its own, so no compound limits their chemical potentials. The Fermi level is in the middle of HSE06's gap, and each method has its own lowest charge there. The elements have r²SCAN's structures and magnetic orders in each method, but for weak moments and moves worth under 0.05 eV, and any change that r²SCAN found in a larger supercell is added in each. Unless it's noted otherwise, the r²SCAN and rev-vdW-DF2 values are VASP's, shifted by our DFT code's difference from it on single points in r²SCAN. The HSE06 value comes from the same code and supercells as its levels, with no dispersion forces. The rev-vdW-DF2 value comes from single points in VASP on r²SCAN's structures and spins, at each charge within 0.5 eV of the lowest in r²SCAN. HSE06's and rev-vdW-DF2's formation energies haven't been checked against measurements. The charge in mid-gap is 0 in r²SCAN+rVV10, 0 in HSE06, +1 in rev-vdW-DF2. HSE06's value rests on elemental Ir and W, and a hybrid is poorly suited to a metal with partly filled d bands.", "r²SCAN+rVV10": {"program": "VASP, shifted towards our DFT code", "charge": 0, "energy_eV": 3.28}, "HSE06": {"program": "our DFT code", "charge": 0, "energy_eV": 3.11, "by_charge_with_fermi_level_at_valence_band_top_eV": {"+1": 2.43, "0": 3.11, "−1": 3.96}}, "rev-vdW-DF2": {"program": "VASP, shifted towards our DFT code", "charge": 1, "energy_eV": 3.18}, "agreement": {"on_the_sign": "they agree", "spread_eV": 0.17, "spread_as_percent_of_the_mean_size": 5}}, "explaining_quantities": {"about": "These are for the first supercell, and the charges that came out stable, except those whose energy is only an estimate. Each functional relaxes from the last one's structure, and stops once it's predicted to gain under 8 meV more (16 in r²SCAN, after its first step), so distances may be a few hundredths of an Å off its own minimum, or still the last one's. One k-point can split bonds that should be equal, by as much as 6% for a soft centre in a narrow gap, and so a splitting of that size doesn't show a real distortion. A guest's move off its site may be false too. Orbitals are Kohn–Sham ones at the supercell's one k-point, which misses the band edges, and count from that functional's own valence-band top with no correction for the cell's charge, so they aren't transition levels. The nearest atoms needn't all be bonded.", "host_band_edges_on_r²SCAN+rVV10's_structure_with_the_mean_potentials_aligned": {"r²SCAN+rVV10": {"valence_band_top_eV": 0.0, "conduction_band_bottom_eV": 1.12}, "HSE06": {"valence_band_top_eV": -0.2, "conduction_band_bottom_eV": 1.3}}, "host_static_permittivity_in_r²SCAN_principal_values": [6.3, 14.6, 14.6], "r²SCAN+rVV10": {"moments_and_shares": "within VASP's atomic spheres", "nearest_atoms_of_the_replaced_atom_Å": {"Se": [2.52, 2.52, 2.53, 2.53, 2.53, 2.53]}, "by_charge": {"+2": {"is_settled": false, "no_atom_moved_in_this_functional": true, "nearest_atoms_Å": {"Se": [2.47, 2.47, 2.52, 2.52, 2.53, 2.53]}, "guest_off_its_site_Å": 0.21, "largest_move_of_a_host_atom_Å": 0.13, "the_cell's_moment_μB": 1, "moment_on_the_guest_μB": 0.11, "highest_filled_orbital": {"eV": -0.27, "percent_on_the_guest": 1}, "lowest_empty_orbital": {"eV": -0.07, "percent_on_the_guest": 13}}, "+1": {"no_atom_moved_in_this_functional": true, "nearest_atoms_Å": {"Se": [2.45, 2.45, 2.52, 2.53, 2.53, 2.54]}, "guest_off_its_site_Å": 0.29, "largest_move_of_a_host_atom_Å": 0.16, "the_cell's_moment_μB": 0, "highest_filled_orbital": {"eV": -0.13, "percent_on_the_guest": 11}, "lowest_empty_orbital": {"eV": 0.56, "percent_on_the_guest": 18}}, "0": {"no_atom_moved_in_this_functional": true, "nearest_atoms_Å": {"Se": [2.46, 2.46, 2.51, 2.52, 2.52, 2.52], "W": [3.06]}, "guest_off_its_site_Å": 0.31, "largest_move_of_a_host_atom_Å": 0.16, "the_cell's_moment_μB": 1, "moment_on_the_guest_μB": 0.16, "highest_filled_orbital": {"eV": 0.62, "percent_on_the_guest": 16}, "lowest_empty_orbital": {"eV": 0.93, "percent_on_the_guest": 17}}, "-1": {"no_atom_moved_in_this_functional": true, "nearest_atoms_Å": {"Se": [2.41, 2.43, 2.45, 2.48, 2.56], "W": [2.81, 2.94]}, "guest_off_its_site_Å": 0.65, "largest_move_of_a_host_atom_Å": 0.37, "the_cell's_moment_μB": 0, "highest_filled_orbital": {"eV": 0.52, "percent_on_the_guest": 12}, "lowest_empty_orbital": {"eV": 1.21, "percent_on_the_guest": 14}}, "-2": {"is_settled": false, "no_atom_moved_in_this_functional": true, "nearest_atoms_Å": {"Se": [2.42, 2.42, 2.45, 2.45, 2.57], "W": [2.8, 2.84]}, "guest_off_its_site_Å": 0.7, "largest_move_of_a_host_atom_Å": 0.41, "the_cell's_moment_μB": 1, "moment_on_the_guest_μB": 0.14, "highest_filled_orbital": {"eV": 1.05, "percent_on_the_guest": 15}, "lowest_empty_orbital": {"eV": 1.33, "percent_on_the_guest": 12}}}}, "HSE06": {"moments_and_shares": "Hirshfeld's and Voronoi's, in our DFT code", "nearest_atoms_of_the_replaced_atom_Å": {"Se": [2.52, 2.52, 2.52, 2.52, 2.52, 2.52]}, "by_charge": {"+2": {"is_settled": false, "nearest_atoms_Å": {"Se": [2.46, 2.46, 2.51, 2.51, 2.52, 2.52]}, "guest_off_its_site_Å": 0.2, "largest_move_of_a_host_atom_Å": 0.11, "the_cell's_moment_μB": 1, "moment_on_the_guest_μB": 0.11, "highest_filled_orbital": {"eV": -0.29, "percent_on_the_guest": 0}, "lowest_empty_orbital": {"eV": 0.2, "percent_on_the_guest": 11}}, "+1": {"nearest_atoms_Å": {"Se": [2.44, 2.44, 2.51, 2.52, 2.52, 2.52]}, "guest_off_its_site_Å": 0.3, "largest_move_of_a_host_atom_Å": 0.16, "the_cell's_moment_μB": 0, "highest_filled_orbital": {"eV": -0.25, "percent_on_the_guest": 5}, "lowest_empty_orbital": {"eV": 0.93, "percent_on_the_guest": 14}}, "0": {"nearest_atoms_Å": {"Se": [2.44, 2.44, 2.5, 2.5, 2.51, 2.51]}, "guest_off_its_site_Å": 0.31, "largest_move_of_a_host_atom_Å": 0.16, "the_cell's_moment_μB": 1, "moment_on_the_guest_μB": 0.15, "highest_filled_orbital": {"eV": 0.56, "percent_on_the_guest": 12}, "lowest_empty_orbital": {"eV": 1.34, "percent_on_the_guest": 13}}, "-1": {"nearest_atoms_Å": {"Se": [2.4, 2.42, 2.44, 2.47, 2.55], "W": [2.81, 2.95]}, "guest_off_its_site_Å": 0.64, "largest_move_of_a_host_atom_Å": 0.36, "the_cell's_moment_μB": 0, "highest_filled_orbital": {"eV": 0.47, "percent_on_the_guest": 8}, "lowest_empty_orbital": {"eV": 1.63, "percent_on_the_guest": 11}}, "-2": {"is_settled": false, "nearest_atoms_Å": {"Se": [2.41, 2.41, 2.44, 2.44, 2.57], "W": [2.79, 2.83]}, "guest_off_its_site_Å": 0.71, "largest_move_of_a_host_atom_Å": 0.41, "the_cell's_moment_μB": 1, "moment_on_the_guest_μB": 0.14, "highest_filled_orbital": {"eV": 1.08, "percent_on_the_guest": 11}, "lowest_empty_orbital": {"eV": 1.78, "percent_on_the_guest": 7}}}}, "DD-RSH-CAM": {"moments_and_shares": "Hirshfeld's and Voronoi's, in our DFT code", "nearest_atoms_of_the_replaced_atom_Å": {"Se": [2.52, 2.52, 2.52, 2.52, 2.52, 2.52]}, "by_charge": {"+2": {"is_settled": false, "nearest_atoms_Å": {"Se": [2.46, 2.46, 2.51, 2.51, 2.52, 2.52]}, "guest_off_its_site_Å": 0.2, "largest_move_of_a_host_atom_Å": 0.11, "the_cell's_moment_μB": 1, "moment_on_the_guest_μB": 0.11, "highest_filled_orbital": {"eV": -0.29, "percent_on_the_guest": 0}, "lowest_empty_orbital": {"eV": 0.26, "percent_on_the_guest": 10}}, "+1": {"nearest_atoms_Å": {"Se": [2.44, 2.44, 2.51, 2.52, 2.52, 2.52]}, "guest_off_its_site_Å": 0.29, "largest_move_of_a_host_atom_Å": 0.16, "the_cell's_moment_μB": 0, "highest_filled_orbital": {"eV": -0.21, "percent_on_the_guest": 6}, "lowest_empty_orbital": {"eV": 0.95, "percent_on_the_guest": 13}}, "0": {"nearest_atoms_Å": {"Se": [2.45, 2.45, 2.5, 2.5, 2.51, 2.51]}, "guest_off_its_site_Å": 0.3, "largest_move_of_a_host_atom_Å": 0.16, "the_cell's_moment_μB": 1, "moment_on_the_guest_μB": 0.16, "highest_filled_orbital": {"eV": 0.55, "percent_on_the_guest": 11}, "lowest_empty_orbital": {"eV": 1.34, "percent_on_the_guest": 13}}, "-1": {"nearest_atoms_Å": {"Se": [2.4, 2.42, 2.44, 2.47, 2.56], "W": [2.81, 2.95]}, "guest_off_its_site_Å": 0.64, "largest_move_of_a_host_atom_Å": 0.36, "the_cell's_moment_μB": 0, "highest_filled_orbital": {"eV": 0.49, "percent_on_the_guest": 8}, "lowest_empty_orbital": {"eV": 1.62, "percent_on_the_guest": 11}}, "-2": {"is_settled": false, "nearest_atoms_Å": {"Se": [2.41, 2.41, 2.44, 2.44, 2.57], "W": [2.8, 2.84]}, "guest_off_its_site_Å": 0.7, "largest_move_of_a_host_atom_Å": 0.4, "the_cell's_moment_μB": 1, "moment_on_the_guest_μB": 0.14, "highest_filled_orbital": {"eV": 1.04, "percent_on_the_guest": 10}, "lowest_empty_orbital": {"eV": 1.76, "percent_on_the_guest": 7}}}}}, "structure": {"host": {"relaxed_in": "r²SCAN+rVV10", "relaxed_by": "our DFT code", "cell": {"a": 3.3, "c": 13.151}, "sites": [["W", "2c", "1/3", "2/3", 0.25], ["Se", "4f", "1/3", "2/3", 0.6234]], "starting_structure": "a measured one from the Crystallography Open Database"}, "defect_in_r²SCAN+rVV10": {"supercell_vectors_Å": [[9.9, 0.0, 0.0], [4.95, 8.574, 0.0], [0.0, 0.0, 13.151]], "the_16_nearest_atoms_from_the_guest_by_charge_Å": {"+2, not settled": [["Se", 0.0, 1.8, 1.68], ["Se", 0.0, 1.8, -1.69], ["Se", -1.57, -1.16, -1.59], ["Se", -1.58, -1.17, 1.58], ["Se", 1.58, -1.18, -1.58], ["Se", 1.58, -1.18, 1.58], ["W", 1.64, 2.69, 0.0], ["W", -1.65, 2.71, 0.0], ["W", 3.3, -0.22, 0.0], ["W", -3.32, -0.21, 0.0], ["W", -1.65, -3.17, -0.01], ["W", 1.65, -3.19, 0.0], ["Se", -3.28, 1.69, 1.66], ["Se", -3.28, 1.69, -1.66], ["Se", 3.29, 1.69, 1.66], ["Se", 3.29, 1.69, -1.66]], "+1": [["Se", -0.03, 1.76, -1.71], ["Se", -0.03, 1.77, 1.7], ["Se", -1.55, -1.25, -1.55], ["Se", -1.56, -1.25, 1.55], ["Se", 1.53, -1.27, -1.56], ["Se", 1.55, -1.27, 1.56], ["W", 1.6, 2.63, 0.0], ["W", -1.66, 2.66, 0.0], ["W", 3.28, -0.31, 0.0], ["W", -3.34, -0.3, -0.01], ["W", -1.65, -3.29, -0.01], ["W", 1.6, -3.31, 0.0], ["Se", 3.26, 1.6, 1.64], ["Se", 3.26, 1.6, -1.65], ["Se", -3.29, 1.6, 1.65], ["Se", -3.29, 1.6, -1.66]], "0": [["Se", -0.01, 1.76, 1.72], ["Se", -0.01, 1.76, -1.72], ["Se", -1.56, -1.24, -1.53], ["Se", -1.56, -1.24, 1.53], ["Se", 1.56, -1.25, -1.54], ["Se", 1.56, -1.25, 1.54], ["W", 1.62, 2.6, 0.0], ["W", -1.65, 2.63, 0.0], ["W", 3.37, -0.35, 0.0], ["W", -3.4, -0.33, 0.0], ["W", -1.63, -3.3, 0.0], ["W", 1.62, -3.31, 0.0], ["Se", 3.27, 1.58, 1.64], ["Se", 3.27, 1.58, -1.64], ["Se", -3.28, 1.59, 1.65], ["Se", -3.28, 1.59, -1.65]], "-1": [["Se", 1.68, -0.56, -1.64], ["Se", 1.49, -0.45, 1.87], ["Se", -1.94, -0.34, -1.46], ["Se", -1.76, -0.18, 1.73], ["Se", -0.28, 2.28, -1.14], ["W", 1.57, -2.32, 0.18], ["W", -1.89, -2.24, 0.21], ["W", 3.07, 0.47, 0.2], ["Se", -0.28, 2.67, 2.1], ["Se", -0.21, -3.25, -1.42], ["W", -3.62, 0.66, 0.23], ["Se", -0.19, -3.19, 1.84], ["W", 1.36, 3.45, 0.34], ["W", -1.97, 3.44, 0.35], ["Se", 2.98, 2.47, -1.37], ["Se", 3.02, 2.42, 1.89]], "-2, not settled": [["Se", -1.89, -0.29, -1.49], ["Se", 1.79, -0.42, -1.57], ["Se", -1.71, -0.14, 1.75], ["Se", 1.61, -0.29, 1.83], ["Se", -0.11, 2.32, -1.1], ["W", 1.7, -2.22, 0.19], ["W", -1.81, -2.18, 0.21], ["W", 3.29, 0.61, 0.22], ["Se", -0.12, 2.72, 2.09], ["Se", -0.08, -3.15, -1.41], ["Se", -0.07, -3.09, 1.85], ["W", -3.53, 0.73, 0.23], ["W", 1.53, 3.58, 0.34], ["W", -1.81, 3.54, 0.36], ["Se", 3.15, 2.57, -1.37], ["Se", 3.19, 2.53, 1.91]]}}}, "notes": {"on all the methods": ["Charges from +3 to −3 were calculated, in a supercell of 54 atoms whose images lie 9.9 Å apart. There, at one mean-value k-point, away from Γ, VASP relaxed 115 defect structures with PBEsol, and then, with r²SCAN+rVV10, the best at each charge that the defect held. A relaxation stops, often at its first step in the second functional, once it is predicted to gain under 4 meV more in the first or 8 meV in the second (16 after its first step), and that gain is counted. One that runs out of steps may have up to 50 meV left. The size correction (after Kumagai and Oba) uses a static permittivity of 6.4 to 14.6 by axis. That correction takes the crystal as uniform, and served for the search's comparisons of sites, structures and spins in PBEsol and r²SCAN+rVV10, and for relaxation energies. For the formation energies and levels it was then replaced, in each functional and supercell, by a like correction for a Gaussian charge in a stack of dielectric slabs, one for each layer, with 0.7 Å of vacuum between them and the same overall permittivities. That includes a dipole across the nearest gap between layers, whose size was matched to the far atoms' potentials. None of the tests against measurements used the slabs. Of the structures in PBEsol, 72 began from random distortions, at charges of +2, +1, 0, −1, −2 and −3. Where PBEsol left other forms near the best there, the lowest few were relaxed in r²SCAN+rVV10 too. Last, seven in PBEsol began from the best structure of a nearby charge. That stage found no clearly lower state that is counted. Since the first supercell's size can decide between close structures, six more of them, at charges of +1, 0, −1 and −2, were relaxed in r²SCAN+rVV10 in a larger one too. No clearly lower state came of that.", "Only the nearest neighbours are listed, so longer bonds may be left out.", "Every value leaves out spin–orbit coupling, which in r²SCAN+rVV10 narrows the host's gap by 0.08 eV (7%). It is strong in the 5d shell of Ir, so any level or spin that involves that shell is less sure.", "The host was relaxed with its symmetry kept. On a coarser k-mesh that both codes took, VASP's gap with the supercell's PAW files differs from our DFT code's in HSE06 by +0.019 eV (+1.3%), and in DD-RSH-CAM by +0.040 eV (+2.7%).", "DD-RSH-CAM's share of exact exchange comes from the electronic permittivity in r²SCAN, and wasn't made self-consistent. Fitted to the screening in the random-phase approximation on r²SCAN's bands, its inverse range is 1.36 Å⁻¹.", "The search can still miss a lower structure. In 91 settled defects of a random sample, twelve further random starting structures at each charge that they held lowered the least energy at some Fermi level by over 0.1 eV in 11, in r²SCAN's first supercell. The median of those falls was 0.4 eV (17% of the gap), and the largest 1.9 eV. Counting unstable charges too, 27 of 424 states fell by over 0.1 eV. This record's values include no such further random structures.", "To scale any error here, 0.1 eV is 6.7% of this crystal's gap in HSE06. The tests and other runs of ours that the methods' notes cite mostly used earlier builds of the programs."], "on r²SCAN+rVV10": ["Aligned by the mean electrostatic potential, HSE06's valence-band top lies 0.20 eV below r²SCAN+rVV10's, and its conduction-band bottom 0.18 eV above r²SCAN+rVV10's, whose gap is 1.12 eV with the supercell's settings. Unless it is said below, a deep level stays put while those edges move, so its depth changes by that edge's shift.", "With r²SCAN+rVV10, VASP also relaxed the states that are stable or nearly so in a larger supercell, of 114 atoms whose images lie 14.4 Å apart, and corrected them likewise. That changed their energies by +0.18 eV at +2, +0.26 eV at +1, +0.18 eV at 0, +0.16 eV at −1, +0.04 eV at −2 and −0.05 eV at −3. In that cell they and the perfect crystal were last relaxed with four k-points in place of one, which by itself changed their energies by up to 0.07 eV. The results include those changes, while the structures and the relaxation that follows a capture are the first cell's. Any other charge takes the change of the nearest one that was repeated. Counting from the valence-band top, the first cell alone gave (+2/+1) at 0.04 eV; (+1/0) at 0.79 eV; (0/−1) at 0.91 eV; (−1/−2) at 1.47 eV. Not all of that is settled. A still larger cell might move (−1/−2) and the formation energy by up to as much again, either way.", "At a charge of −1, it has 5 Se at 2.41 to 2.56 Å and 2 W at 2.81 to 2.94 Å, where W had 6 Se at 2.53 Å (of which 1 Se is now 3.41 Å away), and lies 0.6 Å off the site. At a charge of −2, with one unpaired electron and 40% of the atoms' spin on one W, it has 5 Se at 2.42 to 2.57 Å and 2 W at 2.80 to 2.84 Å, where W had 6 Se at 2.53 Å (of which 1 Se is now 3.44 Å away), and lies 0.7 Å off the site. At a charge of 0, with one unpaired electron and 70% of the atoms' spin on two W and one Ir, it has 6 Se at 2.46 to 2.52 Å, where W had 6 Se at 2.53 Å, and lies 0.3 Å off the site. At a charge of +1, it has 6 Se at 2.45 to 2.54 Å, where W had 6 Se at 2.53 Å, and lies 0.3 Å off the site. At a charge of +2, with one unpaired electron and 62% of the atoms' spin on two W, it has 6 Se at 2.47 to 2.53 Å, where W had 6 Se at 2.53 Å.", "At a charge of +1 the defect can capture an electron from the conduction-band bottom, which frees 0.79 eV. The atoms then move, by 2.0 amu^½ Å in mass-weighted distance, and give 0.09 eV to phonons, so the emission peaks at 0.70 eV. By the forces that set off that motion, the phonons' mean energy is 18 meV, and so the Huang–Rhys factor is 5.1. That makes the band 0.09 eV wide at half its height in the cold, and 0.16 eV at 300 K. The two states' parabolas cross 1.4 eV up, which is the classical barrier to capture without light. Any error in HSE06's gap passes into these energies. Stiff modes rule the phonons' mean energy, so the Huang–Rhys factor is a lower bound. This isn't the light of a transition within Ir's own d or f shells, which wasn't calculated. In our tests of an earlier version of this method in GaN, emission peaks were 0.15 to 0.9 eV too low, or 4 to 26% of its gap.", "Each layer's mean position in its plane was held, since in a supercell one defect can make whole layers slide, as it couldn't in a large crystal. Where Ir has a partly filled d or f shell, its levels are less sure, since r²SCAN misplaces such a shell. No sure result came of the search for a distortion that traps a hole at a charge of −3, so a lower state at a charge of −2 may have been missed.", "At a charge of +2 the last hole lies on the host, is repelled by the defect, and is bound by less than the valence-band top moves from r²SCAN to HSE06, so that charge isn't counted. At a charge of −2 the last electron lies on the host, is repelled by the defect, and is bound by less than the conduction-band bottom moves from r²SCAN to HSE06, so that charge isn't counted. Whether a charge more positive than +1 is stable isn't known, since that turns on an energy that this method can't give. Whether a charge more negative than −1 is stable isn't known, since that turns on an energy that this method can't give.", "These numbers aren't settled, and are only for information. With the Fermi level at the valence-band top, the formation energy came out at 2.65 eV at a charge of +3, 1.85 eV at +2, 4.92 eV at −2 and 6.61 eV at −3. Counted from the valence-band top, the runs put the level (+2/+1) at 0.12 eV and the level (−1/−2) at 1.35 eV.", "The charge 0 is stable by only 0.09 eV, which is within this method's error, so it may not be stable at all.", "The chemical potentials rest on energies at 0 K in r²SCAN+rVV10, by our DFT code, of the elements, the host and any competing phases, each relaxed within its symmetry and searched for lower magnetic states in small cells. Those phases were picked from lists of known and predicted crystals by earlier calculations and learned potentials' estimates, so one may have been missed. Unmeasured cells that seem to be only the host with a little of the guest weren't counted.", "The formation energy depends only on the difference between the two chemical potentials, and other pairs may give the same."], "on HSE06": ["Our DFT code then relaxed the perfect cell and ten of the defect's structures in HSE06, on the same lattice but without dispersion forces. The perfect cell's atoms moved by up to 0.01 Å, which gained 0.03 eV, and the defect's structures were given the same moves beforehand. The valence-band top and the gap of 1.51 eV are HSE06's by our DFT code for the crystal's own cell, whose atoms were relaxed likewise, but on a k-mesh and with its symmetry kept. That widened the gap by 0.01 eV.", "A charge of +2 or −2 isn't counted, since in r²SCAN the last carrier at +2 and −2 lies on the host, and is repelled by the defect.", "At each structure's end our DFT code searched for a lower electronic state, with the net spin free. The atoms were held in that search, so it can miss a state that is lower only once they have moved. At a charge of +3 it found a state 0.06 eV lower, with a net moment of 0.0 μB, which isn't counted, since a carrier is in a band or a wide orbital there, which gains too much by exchange with itself in so small a cell.", "With r²SCAN+rVV10, VASP also relaxed the states that are stable or nearly so in a larger supercell, of 114 atoms whose images lie 14.4 Å apart, and corrected them likewise. That changed their energies by +0.18 eV at +2, +0.26 eV at +1, +0.18 eV at 0, +0.16 eV at −1, +0.04 eV at −2 and −0.05 eV at −3. In that cell they and the perfect crystal were last relaxed with four k-points in place of one, which by itself changed their energies by up to 0.07 eV. HSE06 wasn't run in that cell, and its energies at those charges are given the same changes. A still larger cell might move a level by up to as much again, either way. Any other charge takes the change of the nearest one that was repeated.", "As the Fermi level rises through the gap, the defect's charge seems to go from +2 to +1, then 0, then −1, then −2. (+2/+1) isn't settled, and came out 0.05 eV above the valence-band top and 1.47 eV below the conduction-band bottom. (+1/0) lies 0.68 eV above the valence-band top and 0.84 eV below the conduction-band bottom. (0/−1) lies 0.86 eV above the valence-band top and 0.66 eV below the conduction-band bottom. (−1/−2) isn't settled, and came out 1.33 eV above the valence-band top and 0.19 eV below the conduction-band bottom.", "Counting from the valence-band top, the study from r²SCAN+rVV10's energies, in HSE06's gap of 1.50 eV on r²SCAN's structure, has (+2/+1) at 0.12 eV; (+1/0) at 0.71 eV; (0/−1) at 0.89 eV; (−1/−2) at 1.35 eV. Not all of that study's levels are settled.", "At a charge of −1, it has 5 Se at 2.40 to 2.55 Å and 1 W at 2.81 Å, where W had 6 Se at 2.52 Å (of which 1 Se is now 3.41 Å away), and lies 0.6 Å off the site. At a charge of 0, with one unpaired electron and 67% of the atoms' spin on two W and one Ir, it has 6 Se at 2.44 to 2.51 Å, where W had 6 Se at 2.52 Å, and lies 0.3 Å off the site. At a charge of −2, with one unpaired electron and 39% of the atoms' spin on one W, it has 5 Se at 2.41 to 2.57 Å and 2 W at 2.79 to 2.83 Å, where W had 6 Se at 2.52 Å (of which 1 Se is now 3.45 Å away), and lies 0.7 Å off the site. At a charge of +1, it has 6 Se at 2.44 to 2.52 Å, where W had 6 Se at 2.52 Å, and lies 0.3 Å off the site. At a charge of +2, with one unpaired electron and 63% of the atoms' spin on two W, it has 6 Se at 2.46 to 2.52 Å, where W had 6 Se at 2.52 Å.", "The defect's own relaxation in HSE06 gained 0.01 eV at +3, 0.01 eV at +2, 0.02 eV at +1, 0.01 eV at 0, 0.01 eV at −1, 0.01 eV at −2 and 0.01 eV at −3.", "At a charge of +1 the defect can capture an electron from the conduction-band bottom, which frees 0.84 eV. The atoms then move, by 1.9 amu^½ Å in mass-weighted distance, and give 0.09 eV to phonons, so the emission peaks at 0.75 eV. By the forces that set off that motion, the phonons' mean energy is 19 meV, and so the Huang–Rhys factor is 4.8. That makes the band 0.10 eV wide at half its height in the cold, and 0.17 eV at 300 K. The two states' parabolas cross 1.5 eV up, which is the classical barrier to capture without light. Any error in HSE06's gap passes into these energies. Stiff modes rule the phonons' mean energy, so the Huang–Rhys factor is a lower bound. This isn't the light of a transition within Ir's own d or f shells, which wasn't calculated. This hybrid's light, as it's calculated here, wasn't checked against measurement.", "Each layer's mean position in its plane was held, since in a supercell one defect can make whole layers slide, as it couldn't in a large crystal. Where Ir has a partly filled d or f shell, its levels are less sure, since its starting structures and spins come from semilocal functionals, and a hybrid too can misplace such a shell. That near the valence-band top, and at so high a charge, (+2/+1) may not lie in the gap at all, given the error of the correction for the cell's size. That near the conduction-band bottom, and at so high a charge, (−1/−2) may not lie in the gap at all, given the error of the correction for the cell's size. No sure result came of the search for a distortion that traps a hole at a charge of −3, so a lower state at a charge of −2 may have been missed.", "The charge 0 is stable by only 0.09 eV, which is within this method's error, so it may not be stable at all."], "on DD-RSH-CAM": ["Our DFT code then relaxed the perfect cell and ten of the defect's structures in DD-RSH-CAM, on the same lattice but without dispersion forces. The perfect cell's atoms moved by up to 0.01 Å, which gained 0.02 eV, and the defect's structures were given the same moves beforehand. The valence-band top and the gap of 1.51 eV are DD-RSH-CAM's by our DFT code for the crystal's own cell, whose atoms were relaxed likewise, but on a k-mesh and with its symmetry kept. That widened the gap by 0.01 eV. DD-RSH-CAM's share of exact exchange falls from 100% at short range to 8% at long range, which is the inverse of the crystal's electronic permittivity, and is half way between at 0.4 Å. Where a band edge is made of d levels whose shell isn't full, DD-RSH-CAM's gap can be far too wide: by 1 to 3 eV in the monoxides from MnO to NiO (Liu et al., 2020, J. Phys.: Condens. Matter 32, 015502). In our tests it is 0.7 eV too wide in TiO₂, whose shell is empty, and in LiCoO₂, whose cobalt has no moment, it is 6.5 eV where HSE06 gives 4.2.", "A charge of +2 or −2 isn't counted, since in r²SCAN the last carrier at +2 and −2 lies on the host, and is repelled by the defect.", "At each structure's end our DFT code searched for a lower electronic state, with the net spin free. The atoms were held in that search, so it can miss a state that is lower only once they have moved. At a charge of +3 it found a state 0.04 eV lower, with a net moment of 0.0 μB, which isn't counted, since a carrier is in a band or a wide orbital there, which gains too much by exchange with itself in so small a cell.", "With r²SCAN+rVV10, VASP also relaxed the states that are stable or nearly so in a larger supercell, of 114 atoms whose images lie 14.4 Å apart, and corrected them likewise. That changed their energies by +0.18 eV at +2, +0.26 eV at +1, +0.18 eV at 0, +0.16 eV at −1, +0.04 eV at −2 and −0.05 eV at −3. In that cell they and the perfect crystal were last relaxed with four k-points in place of one, which by itself changed their energies by up to 0.07 eV. DD-RSH-CAM wasn't run in that cell, and its energies at those charges are given the same changes. A still larger cell might move a level by up to as much again, either way. Any other charge takes the change of the nearest one that was repeated.", "As the Fermi level rises through the gap, the defect's charge seems to go from +2 to +1, then 0, then −1, then −2. (+2/+1) isn't settled, and came out 0.07 eV above the valence-band top and 1.44 eV below the conduction-band bottom. (+1/0) lies 0.67 eV above the valence-band top and 0.84 eV below the conduction-band bottom. (0/−1) lies 0.87 eV above the valence-band top and 0.64 eV below the conduction-band bottom. (−1/−2) isn't settled, and came out 1.32 eV above the valence-band top and 0.18 eV below the conduction-band bottom.", "Counting from the valence-band top, the study from r²SCAN+rVV10's energies, in HSE06's gap of 1.5 eV, has (+2/+1) at 0.12 eV; (+1/0) at 0.71 eV; (0/−1) at 0.89 eV; (−1/−2) at 1.35 eV. That puts (+2/+1) 1.39 eV, (+1/0) 0.79 eV, (0/−1) 0.62 eV and (−1/−2) 0.15 eV below HSE06's conduction-band bottom. Not all of that study's levels are settled.", "At a charge of −1, it has 5 Se at 2.40 to 2.56 Å and 1 W at 2.81 Å, where W had 6 Se at 2.52 Å (of which 1 Se is now 3.41 Å away), and lies 0.6 Å off the site. At a charge of 0, with one unpaired electron and 67% of the atoms' spin on two W and one Ir, it has 6 Se at 2.45 to 2.51 Å, where W had 6 Se at 2.52 Å, and lies 0.3 Å off the site. At a charge of −2, with one unpaired electron and 38% of the atoms' spin on one W, it has 5 Se at 2.41 to 2.57 Å and 2 W at 2.80 to 2.84 Å, where W had 6 Se at 2.52 Å (of which 1 Se is now 3.45 Å away), and lies 0.7 Å off the site. At a charge of +1, it has 6 Se at 2.44 to 2.52 Å, where W had 6 Se at 2.52 Å, and lies 0.3 Å off the site. At a charge of +2, with one unpaired electron and 61% of the atoms' spin on two W, it has 6 Se at 2.46 to 2.52 Å, where W had 6 Se at 2.52 Å.", "The defect's own relaxation in DD-RSH-CAM gained 0.01 eV at +3, 0.01 eV at +2, 0.01 eV at +1, 0.01 eV at 0, 0.01 eV at −1, 0.01 eV at −2 and 0.01 eV at −3.", "At a charge of +1 the defect can capture an electron from the conduction-band bottom, which frees 0.84 eV. The atoms then move, by 1.9 amu^½ Å in mass-weighted distance, and give 0.08 eV to phonons, so the emission peaks at 0.75 eV. By the forces that set off that motion, the phonons' mean energy is 19 meV, and so the Huang–Rhys factor is 4.4. That makes the band 0.10 eV wide at half its height in the cold, and 0.16 eV at 300 K. The two states' parabolas cross 1.7 eV up, which is the classical barrier to capture without light. Any error in DD-RSH-CAM's gap passes into these energies. Stiff modes rule the phonons' mean energy, so the Huang–Rhys factor is a lower bound. This isn't the light of a transition within Ir's own d or f shells, which wasn't calculated. This hybrid's light, as it's calculated here, wasn't checked against measurement.", "Each layer's mean position in its plane was held, since in a supercell one defect can make whole layers slide, as it couldn't in a large crystal. Where Ir has a partly filled d or f shell, its levels are less sure, since its starting structures and spins come from semilocal functionals, and a hybrid too can misplace such a shell. That near the valence-band top, and at so high a charge, (+2/+1) may not lie in the gap at all, given the error of the correction for the cell's size. That near the conduction-band bottom, and at so high a charge, (−1/−2) may not lie in the gap at all, given the error of the correction for the cell's size. No sure result came of the search for a distortion that traps a hole at a charge of −3, so a lower state at a charge of −2 may have been missed.", "The charge 0 is stable by only 0.10 eV, which is within this method's error, so it may not be stable at all."]}, "run_times": ["HSE06 single point, with a search for lower states, in our DFT code (54 atoms): 301 s on 8 vCPUs (AMD EPYC).", "HSE06 relaxation, with a search for lower states, in our DFT code (54 atoms): 198 s on 8 vCPUs (AMD EPYC).", "HSE06 band edges of the host in our DFT code (6 atoms): 7 s on 16 vCPUs (AMD EPYC).", "HSE06 relaxation of the host's own cell in our DFT code (6 atoms): 26 s on 8 vCPUs (Intel Xeon).", "HSE06 band edges of the host in our DFT code (6 atoms): 41 s on 8 vCPUs (Intel Xeon).", "HSE06 relaxation, with a search for lower states, in our DFT code, 10 runs (54 atoms): 16 to 40 s each on one H200.", "DD-RSH-CAM single point, with a search for lower states, in our DFT code (54 atoms): 548 s on 8 vCPUs (AMD EPYC).", "DD-RSH-CAM relaxation, with a search for lower states, in our DFT code (54 atoms): 205 s on 8 vCPUs (AMD EPYC).", "DD-RSH-CAM band edges of the host in our DFT code (6 atoms): 7 s on 16 vCPUs (AMD EPYC).", "DD-RSH-CAM relaxation of the host's own cell in our DFT code (6 atoms): 17 s on 8 vCPUs (Intel Xeon).", "DD-RSH-CAM band edges of the host in our DFT code (6 atoms): 17 s on 8 vCPUs (AMD EPYC).", "DD-RSH-CAM relaxation, with a search for lower states, in our DFT code, 10 runs (54 atoms): 24 to 55 s each on one H200.", "HSE06 single point, with a search for lower states, in our DFT code (54 atoms): 16 s on one H200.", "DD-RSH-CAM single point, with a search for lower states, in our DFT code (54 atoms): 24 s on one H200.", "HSE06 single point of a reference in our DFT code, 2 runs (1 atoms): 14 to 16 s each on 8 vCPUs (AMD EPYC).", "r²SCAN+rVV10 single point, with a search for lower states, in our DFT code, 6 runs (54 atoms): 109 to 551 s each on 8 vCPUs (AMD EPYC, Intel Xeon).", "r²SCAN+rVV10 single point of a reference in our DFT code, 2 runs (1 atoms): 9 to 10 s each on 8 vCPUs (Intel Xeon).", "G₀W₀ of the host in our DFT code (6 atoms): 39 s on 16 vCPUs (Intel Xeon).", "G₀W₀ of a doped supercell in our DFT code, 2 runs (54 atoms): 75 s each on 16 vCPUs (AMD EPYC)."]}